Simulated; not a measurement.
{"material": "amorphous Fe₅₅Co₂₂B₁₃Mo₁₀", "nominal_atomic_percent": {"B": 13.0, "Co": 22.0, "Fe": 55.0, "Mo": 10.0}, "how_its_cells_were_made": "The learned potential PET-OMat-S 1.0 cooled 4 melts of about 100 atoms (starting temperature 2900 to 3400 K) at 80 to 93 K/ps, with its pressure corrected to DFT's, to 45% of their starting temperature, and then to 300 K in a few ps. VASP, in r²SCAN at one k-point, with collinear spin from a ferromagnetic start, then relaxed each glass's atoms and volume at 0 K. So fast a quench leaves more disorder than a real glass has, and the composition may really crystallise or unmix.", "cell": "Number 1 of 4. One cell's values scatter about the glass's.", "atoms_in_the_cell": {"B": 13, "Co": 21, "Fe": 54, "Mo": 10}, "structure": {"method": "A learned potential's quench, relaxed in r²SCAN by VASP.", "cubic_cell_side_angstrom": 10.344, "positions_angstrom": {"B": [[7.95, 8.91, 9.64], [0.54, 8.04, 3.23], [8.84, 10.13, 4.53], [0.28, 8.13, 7.5], [10.09, 3.73, 8.81], [6.88, 3.22, 1.34], [1.31, 4.78, 9.21], [8.08, 1.24, 7.29], [9.65, 9.33, 5.88], [4.14, 0.15, 3.42], [8.74, 8.58, 0.79], [3.87, 1.96, 0.25], [1.51, 1.43, 6.02]], "Co": [[1.04, 9.96, 6.73], [7.9, 6.14, 3.5], [6.25, 2.05, 10.14], [4.95, 3.71, 0.77], [2.71, 9.0, 3.42], [1.07, 9.35, 8.97], [5.14, 6.31, 6.74], [5.21, 3.77, 6.5], [2.24, 3.07, 9.57], [5.08, 1.37, 4.64], [3.76, 5.25, 2.23], [3.19, 0.29, 1.59], [0.1, 2.81, 0.31], [3.36, 7.43, 1.15], [6.96, 2.69, 3.26], [0.37, 1.45, 8.36], [6.49, 4.87, 4.85], [8.56, 1.72, 9.22], [2.22, 4.18, 3.7], [0.72, 0.91, 1.93], [3.39, 5.11, 10.18]], "Fe": [[5.45, 6.33, 0.75], [6.32, 4.94, 2.35], [4.73, 0.41, 9.6], [9.17, 5.68, 5.64], [8.86, 7.6, 6.74], [7.74, 6.72, 0.12], [7.15, 2.26, 5.61], [9.87, 5.47, 9.99], [9.1, 9.77, 7.92], [4.25, 2.75, 8.57], [5.64, 4.91, 8.9], [0.65, 10.0, 4.28], [5.13, 1.08, 6.88], [8.7, 3.76, 4.48], [5.03, 6.93, 3.37], [5.76, 8.57, 10.13], [9.7, 0.02, 0.01], [3.23, 9.0, 9.73], [9.67, 7.74, 9.39], [4.33, 6.97, 9.03], [6.69, 2.68, 7.94], [0.58, 3.21, 5.15], [6.89, 0.05, 8.6], [9.26, 1.59, 3.64], [6.75, 7.35, 5.37], [7.17, 7.99, 2.26], [0.21, 5.86, 7.67], [3.62, 7.61, 5.28], [7.13, 10.22, 0.81], [9.7, 1.21, 5.96], [1.63, 5.44, 5.64], [0.41, 3.14, 2.69], [3.15, 2.78, 5.86], [9.02, 3.3, 7.09], [3.12, 10.26, 5.52], [2.3, 6.71, 3.37], [0.13, 5.7, 3.68], [8.47, 1.81, 1.38], [5.3, 9.15, 4.58], [5.27, 1.44, 1.9], [1.85, 0.86, 10.19], [4.99, 9.1, 1.98], [2.8, 0.83, 7.85], [9.28, 9.65, 2.45], [0.86, 7.74, 5.37], [9.63, 7.02, 1.84], [7.42, 9.82, 6.08], [2.69, 2.93, 1.6], [9.0, 8.04, 4.3], [1.32, 3.32, 7.37], [2.37, 1.49, 3.68], [7.35, 5.1, 7.1], [1.7, 6.85, 9.61], [3.98, 5.26, 4.94]], "Mo": [[2.49, 7.76, 7.38], [1.15, 8.75, 1.21], [1.27, 5.24, 1.31], [7.01, 0.16, 3.42], [4.59, 3.37, 3.56], [7.9, 4.08, 9.82], [3.05, 5.1, 7.68], [6.94, 7.6, 8.13], [8.83, 4.43, 1.85], [4.93, 8.98, 7.34]]}}, "density": {"method": "The volume that VASP's r²SCAN gave after the learned potential's quench.", "known_error": "Against 31 measured amorphous metals it was 3% high on average, and its root-mean-square error in a change was 9%.", "g_per_cm3": 8.03}}